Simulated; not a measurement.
{"subject": "a clean grain boundary", "material": "Au (fcc)", "boundary": "Σ3 (55-1)/(117)[1-10] asymmetric tilt boundary", "method": "Plane-wave PAW DFT in our DFT code, at 0 K, without vibrations or spin–orbit coupling. The cell is a periodic bicrystal of 46 atoms, with two equivalent boundaries about 13 Å apart. r²SCAN relaxed its atoms (to 0.01 eV/Å, from a shaken start in place of the program's test for saddles) and its third vector, with the other two held at r²SCAN's bulk lattice. The boundary's energy is the bicrystal's excess over the perfect crystal, on the same k-points in the plane. The work of separation is the energy to part one boundary into two faces in the same repeat, so it has no plastic work and no larger reconstruction. The faces are as the cut leaves them, and may keep part of the boundary. r²SCAN relaxed the faces on a coarser mesh, and their energy is on the bicrystal's. The values in PBEsol and RPBE are single points on r²SCAN's structures, scaled evenly to each method's own bulk volume. The bicrystal's mesh has 144 k-points, a Gaussian smearing of 0.15 eV is extrapolated to none, and the smooth cutoff's middle is 450 eV in r²SCAN, 450 eV in PBEsol and 450 eV in RPBE. The search for lower electronic states was on for these energies.", "search": "Potentials only proposed the structures. 3,023 trials, many with annealing, varied the grains' slide and the boundary's number of atoms, in repeats of up to 2 coincidence cells. Most ran on the learned potential NEP89, and the learned potential PET-MAD ranked the best. The first two searches, which were independent, ended on the same energy. No other form came close on the potential, and r²SCAN relaxed this one. The cut is the weakest that the potential found among 23 flat and wavy ones, with the two weakest compared in r²SCAN.", "lab_check": "This sort missed its lab check, of clean boundaries in metals. The median of three of our higher-energy boundaries stood for a polycrystal. The energies were measured hot, and ours are at 0 K. Works of separation are unchecked.", "our_tests": "These are of samples from all our crystals. Of 62 boundaries searched again, about three times as long and from other seeds, 4 fell by 3 to 5% in energy and no other by over 1%. In 30, grains 1.7 times as thick changed the energy by 1.3% on average (at most 6.5%), and the excess volume by 0.03 Å (10% of its mean). Relaxing 13 again, with no symmetry and the program's own tolerances and test for saddles, left 12 within 0.5%, while one grain of the other transformed. On six, VASP's r²SCAN was within 3% of our DFT code's in the work of separation, and in the energy within 4%, or 0.003 J/m² for a twin of 0.02.", "doubts": ["Some of these results are doubtful; see the notes after them."], "geometry": {"disorientation_deg": 60.0, "lower_grain's_directions": {"x": "[1-10]", "y": "[-1 -1 -10]"}, "r²SCAN_lattice_constants_A": [4.124, 4.124, 4.124], "in_series": ["the misorientation of the (111) twin, on other planes through [1-10], at 43.3° (the plane's inclination to (111))"]}, "boundary_energy_J_m2": {"r²SCAN": 0.226, "PBEsol": 0.31, "RPBE": 0.188}, "work_of_separation_J_m2": {"r²SCAN": 1.81, "PBEsol": 2.04, "RPBE": 1.06}, "agreement": "The methods agree on the sign of the boundary's energy, and span 54% of r²SCAN's value. The methods agree on the sign of the work of separation, and span 54% of r²SCAN's value.", "r²SCAN_plain_faces": {"about": "r²SCAN relaxed the perfect crystal's slab, 14 Å thick or more and in its smallest repeat, at the flat cut on this plane that the potential found weakest. Where the grains' planes differ, it's the mean of their two slabs. The work to those faces is the work of that cleaving less the boundary's energy.", "work_of_cleaving_the_perfect_crystal_J_m2": 2.11, "work_of_separation_to_those_faces_J_m2": 1.88}, "r²SCAN_form": {"about": "A bond joins atoms within 3.52 Å. An atom is disturbed if its nearest shells, of twelve or more atoms, lie, as a root mean square, over a tenth of the shortest bond from their places in either grain. A hole's radius is the distance from its middle to the nearest nucleus. Counts are for one boundary.", "excess_volume_A3_per_A2": 0.2, "repeat_in_coincidence_cells": 1, "repeat's_area_A2": 30.4, "the_boundary's_plane_is": "no mirror or glide plane", "disturbed_atoms_per_nm2": 26.3, "net_bonds_missing_per_nm2": 13.2, "bonds_cut_in_separation_per_nm2": 36.2, "shortest_distances_A": {"bicrystal": {"Au–Au": 2.8}, "bulk": {"Au–Au": 2.92}}, "roomiest_hole's_radius_A": {"bicrystal": 2.2, "bulk": 2.06}}, "r²SCAN_sites": {"about": "The 11 most disturbed of the boundary's unlike sites, and then the bulk's.", "columns": ["element", "height_over_the_boundary_A", "in_each_repeat", "bonds", "shortest_bond_A", "mean_bond_A", "voronoi_volume_A3", "bader_charge_e"], "rows": [["Au", 0.46, 1, 12, 2.84, 2.91, 17.3, -0.01], ["Au", 1.24, 1, 11, 2.82, 2.94, 18.7, 0.0], ["Au", -1.2, 1, 11, 2.82, 2.87, 17.4, -0.02], ["Au", -0.6, 1, 11, 2.8, 2.9, 17.9, 0.0], ["Au", -1.3, 1, 11, 2.85, 2.97, 19.4, 0.01], ["Au", 2.14, 1, 11, 2.8, 2.88, 17.7, -0.01], ["Au", -2.72, 1, 11, 2.82, 2.9, 18.0, -0.01], ["Au", 0.85, 1, 10, 2.82, 2.91, 19.1, 0.0], ["Au", -3.37, 1, 12, 2.81, 2.95, 18.0, 0.01], ["Au", -4.46, 1, 12, 2.85, 2.92, 17.6, 0.0], ["Au", 3.72, 1, 12, 2.82, 2.92, 17.6, 0.0], ["Au", "bulk", null, 12, 2.92, 2.92, 17.5, 0.0]]}, "r²SCAN_structure": {"about": "The relaxed bicrystal, in Cartesian Å. One boundary lies at z = 13.49, and the other at about 0.", "cell": [[2.916, 0.0, 0.0], [-1.458, 10.414, 0.0], [1.399, 4.553, 26.97]], "atoms": ["Au 0.74 3.97 0.97", "Au 0.74 8.14 1.57", "Au 2.19 1.60 1.67", "Au 2.19 5.82 2.72", "Au -0.72 10.02 3.09", "Au 0.73 3.51 3.74", "Au 0.73 7.71 4.39", "Au 2.19 1.32 4.84", "Au 2.19 5.41 5.52", "Au -0.73 9.53 6.07", "Au 0.73 3.13 6.61", "Au 0.73 7.29 7.25", "Au 0.73 11.30 7.79", "Au 2.19 5.00 8.34", "Au 2.18 9.09 9.02", "Au 0.73 2.70 9.47", "Au 0.73 6.90 10.12", "Au 0.72 10.81 10.77", "Au 2.18 4.59 11.14", "Au 2.18 8.81 12.19", "Au 0.72 2.27 12.29", "Au 0.72 6.44 12.89", "Au 2.17 4.06 13.94", "Au 0.72 11.40 14.34", "Au 0.72 8.61 14.73", "Au 0.71 5.83 15.62", "Au 3.63 2.88 16.13", "Au 2.17 10.41 16.59", "Au 2.17 7.65 17.21", "Au 2.16 4.73 17.87", "Au 0.71 12.26 18.39", "Au 0.71 9.43 18.95", "Au 0.70 6.58 19.55", "Au 3.61 3.70 20.14", "Au 2.16 11.27 20.69", "Au 2.16 8.39 21.28", "Au 2.15 5.54 21.88", "Au 0.69 13.12 22.45", "Au 0.70 10.24 22.96", "Au 3.61 7.31 23.62", "Au 3.60 4.55 24.24", "Au 2.15 12.09 24.70", "Au 2.15 9.14 25.21", "Au 2.14 6.35 26.10", "Au 0.68 13.98 26.49", "Au 0.69 10.90 26.89"]}, "notes_on_the_results": {"doubts": ["So small an energy is sensitive to the k-points. "]}, "run_times": ["search for the boundary's low forms, on the learned potential NEP89 (in LAMMPS) and the learned potential PET-MAD, 2 runs: 386 to 758 s each on 16 vCPUs (AMD EPYC, Intel Xeon).", "r²SCAN relaxation of the bulk, in our DFT code (1 atoms): 11 s on 16 vCPUs (AMD EPYC).", "r²SCAN relaxation of one form of the boundary, with single points of it and of the perfect crystal, in our DFT code (46 atoms): 612 s on 16 vCPUs (AMD EPYC 9755).", "r²SCAN single points of the bicrystal and the perfect crystal, in our DFT code (23 atoms): 905 s on 16 vCPUs (AMD EPYC).", "search for the weakest cut, on the learned potential PET-MAD (46 atoms): 42 s on 16 vCPUs (Intel Xeon).", "r²SCAN relaxation and single point of the cleaved cell, in our DFT code, 4 runs (25 to 46 atoms): 170 to 878 s each on 16 vCPUs (AMD EPYC, Intel Xeon).", "PBEsol relaxation of the bulk, in our DFT code (1 atoms): 11 s on 16 vCPUs (AMD EPYC).", "PBEsol single points of the bicrystal and the perfect crystal, in our DFT code (23 atoms): 507 s on 16 vCPUs (Intel Xeon).", "PBEsol single point of the cleaved cell, in our DFT code (46 atoms): 516 s on 16 vCPUs (Intel Xeon).", "RPBE relaxation of the bulk, in our DFT code (1 atoms): 11 s on 16 vCPUs (AMD EPYC).", "RPBE single points of the bicrystal and the perfect crystal, in our DFT code (23 atoms): 1,273 s on 16 vCPUs (Intel Xeon).", "RPBE single point of the cleaved cell, in our DFT code (46 atoms): 262 s on 16 vCPUs (Intel Xeon).", "search for the perfect crystal's weakest flat cut, on the learned potential PET-MAD (25 atoms): 36 s on 8 vCPUs (AMD EPYC)."]}